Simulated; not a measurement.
{"formula": "C6H3N3O2S", "space_group": "P2_1/c", "property": "electric field gradients and quadrupole couplings", "method": {"name": "r²SCAN+rVV10", "program": "dft", "known_error": "In our tests on 74 crystals, 83 quadrupole couplings of various elements lay typically 10% from the measured ones, and within 25% four times in five, though small ones can be far off."}, "notes": ["The gradients are for atoms at rest. Vzz is the tensor's principal value of largest size. A coupling is the size of eQVzz/h, for the isotope's tabulated quadrupole moment Q (Stone, IAEA, INDC(NDS)-0833, 2021). A site's number counts its element's sites in the structure's order.", "Our tests had no ²H, and no ¹⁴N in a molecule. Where water or a CH₃, NH₃ or NH₄ group turns, a measured coupling is an average, and can be far smaller.", "The remaining notes are on the crystal's structure and ground state.", "In a crystal of molecules, the gap in r²SCAN+rVV10 was typically 35 to 45% narrower than by G₀W₀ in our tests."], "caution": "Some of these results are doubtful; see the notes after them.", "structure": {"cell": {"a": 4.596, "b": 9.771, "c": 14.515, "beta": 97.39}, "sites": [["C", "4e", 0.0194, 0.1591, 0.4135], ["C", "4e", 0.1058, 0.6072, 0.176], ["C", "4e", 0.1103, 0.7216, 0.5533], ["C", "4e", 0.3449, 0.6606, 0.6059], ["C", "4e", 0.3452, 0.672, 0.2293], ["C", "4e", 0.4614, 0.7132, 0.6934], ["H", "4e", 0.3517, 0.1618, 0.7682], ["H", "4e", 0.4408, 0.5704, 0.5787], ["H", "4e", 0.4348, 0.6309, 0.2962], ["O", "4e", 0.1548, 0.5746, 0.4318], ["O", "4e", 0.2297, 0.2043, 0.0768], ["N", "4e", 0.0047, 0.6628, 0.4636], ["N", "4e", 0.024, 0.5086, 0.8004], ["N", "4e", 0.2395, 0.0815, 0.4545], ["S", "4e", 0.2766, 0.5437, 0.884]], "relaxed_in": "r²SCAN+rVV10", "starting_structure": "a measured one from the Crystallography Open Database"}, "values": {"sites": {"C1": {"Vzz_1e21_V_per_m2": -1.81, "asymmetry": 0.97}, "C2": {"Vzz_1e21_V_per_m2": -2.21, "asymmetry": 0.76}, "C3": {"Vzz_1e21_V_per_m2": 2.56, "asymmetry": 0.9}, "C4": {"Vzz_1e21_V_per_m2": 3.96, "asymmetry": 0.22}, "C5": {"Vzz_1e21_V_per_m2": 3.63, "asymmetry": 0.31}, "C6": {"Vzz_1e21_V_per_m2": 3.12, "asymmetry": 0.27}, "H1": {"Vzz_1e21_V_per_m2": 2.73, "asymmetry": 0.05, "isotope": "2H", "quadrupole_coupling_size_MHz": 0.189, "highest_NQR_line_MHz": 0.144}, "H2": {"Vzz_1e21_V_per_m2": 2.78, "asymmetry": 0.04, "isotope": "2H", "quadrupole_coupling_size_MHz": 0.192, "highest_NQR_line_MHz": 0.146}, "H3": {"Vzz_1e21_V_per_m2": 2.8, "asymmetry": 0.04, "isotope": "2H", "quadrupole_coupling_size_MHz": 0.193, "highest_NQR_line_MHz": 0.147}, "O1": {"Vzz_1e21_V_per_m2": -21.8, "asymmetry": 0.73, "isotope": "17O", "quadrupole_coupling_size_MHz": 13.5, "highest_NQR_line_MHz": 3.74}, "O2": {"Vzz_1e21_V_per_m2": -22.8, "asymmetry": 0.63, "isotope": "17O", "quadrupole_coupling_size_MHz": 14.1, "highest_NQR_line_MHz": 3.98}, "N1": {"Vzz_1e21_V_per_m2": -2.08, "asymmetry": 0.22, "Vzz_axis": "at 60° to its shortest bond (to O)", "isotope": "14N", "quadrupole_coupling_size_MHz": 1.03, "highest_NQR_line_MHz": 0.829}, "N2": {"Vzz_1e21_V_per_m2": -7.58, "asymmetry": 0.08, "Vzz_axis": "at 46° to its shortest bond (to C)", "isotope": "14N", "quadrupole_coupling_size_MHz": 3.75, "highest_NQR_line_MHz": 2.88}, "N3": {"Vzz_1e21_V_per_m2": -7.53, "asymmetry": 0.28, "Vzz_axis": "at 45° to its shortest bond (to C)", "isotope": "14N", "quadrupole_coupling_size_MHz": 3.72, "highest_NQR_line_MHz": 3.05}, "S": {"Vzz_1e21_V_per_m2": 19.5, "asymmetry": 0.07, "isotope": "33S", "quadrupole_coupling_size_MHz": 32.7, "highest_NQR_line_MHz": 16.4}}}, "ground_state": {"method": "r²SCAN+rVV10", "program": "dft", "energy_above_hull_meV_per_atom": 465, "magnetic_order": "none"}, "notes_on_the_results": {"notes": ["By Löwdin's projections, N1's p orbital along the axis of Vzz holds 1.12 electrons, and the two across it 1.06 each on average; N2's p orbital along the axis of Vzz holds 1.56 electrons, and the two across it 1.18 each on average; N3's p orbital along the axis of Vzz holds 1.56 electrons, and the two across it 1.19 each on average. These counts move charge from anions to cations, so they compare only between sites with like neighbours, and to about 0.03 electron. In our tests such counts followed large changes of a gradient, but not always those of about 10%.", "Where the asymmetry is near 1, Vzz's sign and axis say little."]}, "run_times": {"this_property": ["r²SCAN+rVV10 single point with electric field gradients (60 atoms, 72 k-points): 30 s on 16 vCPUs (Intel Xeon).", "r²SCAN+rVV10 single point (60 atoms, 72 k-points): 52 s on 16 vCPUs (Intel Xeon).", "Together these used 22 vCPU-minutes."]}}